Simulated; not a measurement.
{"formula": "CoBPO4(OH)2", "space_group": "P3_121", "property": "effective masses", "method": {"name": "r²SCAN+U without spin–orbit coupling or phonons, as the bare bands' conductivity masses, averaged over each edge's carriers at 300 K", "program": "The DFT code and BoltzTraP2 26.3.1"}, "notes": ["A carrier's mass is the harmonic mean over directions.", "The distance to the next band is the least at one k-point, among the states within 0.1 eV of the edge.", "A density-of-states mass is that of one band with both spins which would hold as many carriers.", "The moments are held in their order, which a real crystal may have lost at 300 K. Another order, even of nearly the same energy, can halve or double a heavy mass.", "Values are capped at 50 mₑ. A heavier mass is only rough, and the interpolation's noise can make it far too light.", "These masses can depend strongly on the U, and with the same U two codes differed by a quarter in one of our tests. Real carriers in such a crystal may hop as small polarons, which are left out.", "The remaining notes are on the crystal's structure and ground state.", "In our tests on oxides, the gap in r²SCAN with a U missed measured ones by 0.5 eV on average, and was about as often too wide as too narrow.", "r²SCAN+U can choose the wrong magnetic order, or give one to a crystal that really has none."], "caution": "Some of these results are doubtful; see the notes after them.", "values": {"electron_mass_mₑ": "over 50", "electron_masses_by_direction_mₑ": {"in the ab plane": "over 50", "along c": "over 50"}, "electron_density_of_states_mass_mₑ": 25, "effective_density_of_conduction_states_at_300_K_per_cm3": 3.1e+21, "conduction_bottom_at": "M", "distance_to_the_next_conduction_band_of_its_spin_eV": 0.0, "distance_to_the_conduction_bottom_of_the_other_spin_eV": 1.35, "hole_mass_mₑ": "over 50", "hole_masses_by_direction_mₑ": {"in the ab plane": "over 50", "along c": 20}, "hole_density_of_states_mass_mₑ": 17, "effective_density_of_valence_states_at_300_K_per_cm3": 1.7e+21, "valence_top_at": "K", "distance_to_the_next_valence_band_of_its_spin_eV": 0.0, "distance_to_the_valence_top_of_the_other_spin_eV": 0.19}, "structure": {"cell": {"a": 7.467, "c": 12.713}, "sites": [["Co", "3a", 0.1346, 0, "1/3"], ["Co", "3b", 0.2387, 0, "5/6"], ["H", "6c", 0.1074, 0.6437, 0.333], ["H", "6c", 0.2699, 0.5669, 0.0776], ["B", "6c", 0.2586, 0.5675, 0.5421], ["P", "6c", 0.0691, 0.3202, 0.9046], ["O", "6c", 0.0247, 0.2158, 0.3302], ["O", "6c", 0.0765, 0.4732, 0.4716], ["O", "6c", 0.0901, 0.8823, 0.4865], ["O", "6c", 0.1682, 0.7554, 0.2826], ["O", "6c", 0.2142, 0.5513, 0.1483], ["O", "6c", 0.2467, 0.7295, 0.607]], "relaxed_in": "r²SCAN+U (U = 2.3 eV on Co)", "starting_structure": "a calculated one from the Materials Project"}, "ground_state": {"method": "r²SCAN+U", "program": "dft", "energy_above_hull_meV_per_atom": 0, "magnetic_order": "ferromagnetic", "kind_of_order_is_decided_in_this_method": false}, "notes_on_the_results": {"notes": ["Electrons, whose edge lies at M: 930 mₑ in the ab plane and 620 along c, with a harmonic mean of 800. Their density-of-states mass, that of one band with both spins which would hold as many carriers as all their valleys do, is 24.6 mₑ. At the edge's own wavevector, the next band of its spin lies 0.02 eV higher. Among the states within 0.1 eV of the edge, that vertical distance falls to zero. The other spin's edge lies about 1.35 eV higher.", "The valence band comes within 0.02 eV of its top at M too.", "Holes, whose edge lies at K: 230 mₑ in the ab plane and 20.3 along c, with a harmonic mean of 52. Their band comes within 0.02 eV of that edge at M, where the gap counts as direct. Their density-of-states mass, that of one band with both spins which would hold as many carriers as all their valleys do, is 16.9 mₑ. At the edge's own wavevector, the next band of its spin lies 0.05 eV lower. Among the states within 0.1 eV of the edge, that vertical distance falls to zero. The other spin's edge lies about 0.19 eV lower.", "The remaining notes are on the crystal's structure and ground state.", "The magnetic order is undecided, since the lowest states are too close to rank with confidence."], "on_the_method": {"known_error": "We have no test on magnets or on bands as narrow as its electrons' and holes', whose masses depend strongly on the functional and the U, and whose real carriers often hop as small polarons."}}, "run_times": {"this_property": ["r²SCAN+U single point with band energies, 6 runs (66 atoms, 72 k-points, spin-polarised): from 45 s (bands at 24 k-points) to 5.9 min (bands at 160 k-points) on 16 vCPUs, summing to 25 min.", "BoltzTraP2, band interpolation and Boltzmann transport (66 atoms, 22 bands, 60 irreducible k-points): 6 s on 4 vCPUs (Intel Xeon).", "Together these used 6.6 vCPU-hours."]}}